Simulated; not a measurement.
{"formula": "Ba2PdCu3", "space_group": "Fmmm", "property": "Bader charges", "method": {"name": "r²SCAN, with Bader's analysis of the density", "program": "our DFT code", "known_error": "In our tests on over 100 crystals, our DFT code's and VASP's mean charges of an element differed by 0.01 e in the median, and by about 0.3 e at most, in perchlorates, where our DFT code's match a calculation with all the electrons."}, "notes": ["A Bader charge is not an oxidation state: in a salt it's usually smaller, and in an alloy it also counts how the atoms share the space.", "Our own script averages the atoms' charges, and gives any maximum of the density on a bond between two like atoms of a non-metal or metalloid to those atoms.", "Electrons between the atoms, as in an electride, count as an atom's unless the density has a maximum there."], "structure": {"cell": {"a": 8.751, "b": 8.958, "c": 15.157}, "sites": [["Ba", "8f", 0.25, 0.25, 0.25], ["Ba", "8h", 0, 0.2468, 0], ["Pd", "8i", 0, 0, 0.1662], ["Cu", "8i", 0, 0, 0.3365], ["Cu", "16n", 0.2444, 0, 0.4183]], "relaxed_in": "r²SCAN", "starting_structure": "a calculated one from the Alexandria database"}, "values": {"mean_charges_e": {"Ba": 1.22, "Pd": -0.98, "Cu": -0.49}, "mean_basin_volumes_Å3": {"Ba": 27.4, "Pd": 28.0, "Cu": 21.9}}, "ground_state": {"method": "r²SCAN", "program": "our DFT code", "energy_above_hull_meV_per_atom": 57, "magnetic_order": "none"}, "run_times": {"this_property": ["Our DFT code, r²SCAN single point with Bader charges (12 atoms, 288 k-points): 58 s on 4 vCPUs (AMD EPYC)."]}}